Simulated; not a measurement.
{"formula": "SrPt3Al2", "space_group": "P6/mmm", "property": "vacancy", "of": {"defect": "Pt vacancy", "charge": 0}, "method": {"name": "r²SCAN supercell, relaxed in a fixed cell", "program": "dft", "known_error": "In 25 pure metals the vacancy's energy was 0.3 eV from the measured one on average and up to 1.1 eV off; no alloy or metallic compound was checked, and of magnetic compounds only two oxides, whose O vacancies were 0.3 and 0.9 eV too high."}, "notes": ["It is in a supercell of 54 atoms that repeats every 9.9 Å.", "In the compound the chemical potential of Pt is at most its element's, and wherever it is lower, the vacancy costs less by as much.", "The values leave out spin–orbit coupling."], "values": {"formation_energy_with_its_atom_put_in_its_element_eV": 2.54, "the_same_with_no_atom_moved_eV": 2.72, "element_as": "fcc Pt (space group Fm-3m)", "change_of_net_moment_muB": 0.0}, "structure": {"cell": {"a": 5.69, "c": 3.902}, "sites": [["Sr", "1a", 0, 0, 0], ["Pt", "3g", 0.5, 0, 0.5], ["Al", "2c", "1/3", "2/3", 0]], "relaxed_in": "r²SCAN", "starting_structure": "a measured one from the Crystallography Open Database"}, "ground_state": {"method": "r²SCAN", "program": "dft", "energy_above_hull_meV_per_atom": 0, "magnetic_order": "none"}, "notes_on_the_results": {"notes": ["Relaxing moves the nearest atoms: 4 Al by 0.02 Å inwards; 4 Pt by 0.02 Å outwards.", "A learned potential (PET-OMat) gave DFT its first guess, and found no other low minimum by pushing the atoms around this vacancy."]}, "run_times": {"this_property": ["The learned potential PET-OMat, relaxations of a supercell with a vacancy (53 atoms, 1 defect position): 21 s on 16 vCPUs (Intel Xeon).", "r²SCAN relaxation in a fixed cell (53 atoms, 3×3×3 k-mesh, 5 steps): 82 s on 4 vCPUs (Intel Xeon 6975P-C).", "r²SCAN relaxation in a fixed cell (54 atoms, 3×3×3 k-mesh, 4 steps): 40 s on 16 vCPUs (Intel Xeon).", "r²SCAN single point, 2 runs (53 atoms): 30 s (3×3×3 k-mesh, spin-polarised) and 71 s (180 k-points) on 16 vCPUs (AMD EPYC).", "r²SCAN single point (53 atoms, 3×3×3 k-mesh, spin-polarised): 4 s on one H100 GPU.", "r²SCAN single point, 3 runs: from 4 s (6 atoms, 243 k-points) to 38 s (53 atoms, 3×3×3 k-mesh) on 4 vCPUs (AMD EPYC), summing to 49 s.", "Together these used 52 vCPU-minutes and 4 s of an H100.", "Its runs, timed or not, include those on the perfect crystal, but not any shared ones behind its element's energy."]}}